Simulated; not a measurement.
{"formula": "Mo3B", "space_group": "Cmcm", "property": "electron–phonon coupling and superconductivity", "method": {"name": "Harmonic phonons and their coupling to the electrons by linear response in r²SCAN, without spin–orbit coupling, and then the isotropic Eliashberg equations, with an assumed μ* of 0.13, the conventional value (arXiv:cond-mat/9604124), which we take at the phonons' root mean square energy", "program": "dft", "known_error": "In our tests on 39 superconductors it gave 0.3 to 5.5 times the measured transition temperature, and typically 1.3 times, on 20 its λ was typically 1.5 times the value inferred from experiment, and a few metals that hardly superconduct, or don't, got transitions of up to 12 K."}, "notes": ["The mesh of phonons stands for a supercell 12 Å wide. The electrons' smearing of 0.4 eV, with which the phonons were calculated, can hide a weak charge-density wave. For the sums over the Fermi surface, the phonons and their coupling were interpolated onto a much denser mesh.", "Our own script gets the gap at 0 K, which is Δ and not 2Δ, from the isotropic transition by Mitrović's fit, the coherence length from that gap, and the penetration depth from λ and the plasma energy, as means over directions for a crystal without defects."], "values": {"electron_phonon_coupling_lambda": 0.86, "lambda_by_the_element_that_moves": {"Mo": 0.81, "B": 0.05}, "three_lowest_branches_share_of_lambda_percent": 31, "most_strongly_coupled_share_of_the_zone_that_gives_half_of_lambda_percent": 43, "superconducting_temperature_K": 9.5, "superconducting_temperature_at_other_mu_star_K": {"0.10": 12, "0.16": 7.4}, "superconducting_temperature_anisotropic_K": 9.8, "superconducting_temperature_by_mcmillans_formula_K": 9.9, "superconducting_temperature_by_allen_and_dynes_formula_K": 10, "superconducting_gap_meV": 1.5, "gap_spread_percent": 33, "london_penetration_depth_nm": 61, "coherence_length_nm": 29, "sommerfeld_coefficient_with_phonon_enhancement_mJ_per_K2_per_mol_of_formula_units": 11, "states_of_both_spins_at_fermi_level_per_eV_per_atom": 0.63, "plasma_energy_eV": 4.4, "root_mean_square_fermi_speed_1e6_m_per_s": 0.39, "coupling_weighted_logarithmic_mean_phonon_energy_meV": 19, "coupling_weighted_root_mean_square_phonon_energy_meV": 24, "lambda_times_mean_square_phonon_energy_meV2": 480, "phonon_energy_below_which_half_of_lambda_lies_meV": 19, "highest_phonon_energy_meV": 77}, "structure": {"cell": {"a": 3.143, "b": 9.151, "c": 7.31}, "sites": [["Mo", "4c", 0, 0.058, 0.25], ["Mo", "8f", 0, 0.3548, 0.0566], ["B", "4c", 0, 0.7561, 0.25]], "relaxed_in": "r²SCAN", "starting_structure": "a calculated one from the Alexandria database"}, "ground_state": {"method": "r²SCAN", "program": "dft", "energy_above_hull_meV_per_atom": 79, "magnetic_order": "none"}, "notes_on_the_results": {"notes": ["The anisotropic transition temperature is from equations that let the gap vary over the Fermi surface, and follow the density of states away from the Fermi level. At a quarter of that temperature, the middle 90% of the states at the Fermi level have gaps of 1.32 to 1.83 meV, a spread of 33% of their mean.", "With an eighth of the points on the mesh for the Fermi surface, λ comes out within 1%, and the transition 0.2 K lower. The full mesh's density of states is within 3% of the converged one. The phonons' own mesh wasn't refined. At q = (0, 0, 0.5), q = (0, 1, 0.5) and q = (0.5, 0.5, 0) in the reciprocal axes of the cell that is given, where a distortion would double the primitive cell, the phonons are merely interpolated, so an instability there could be missed."]}, "run_times": {"this_property": ["r²SCAN single point, 2 runs (8 atoms): 6 s (96 k-points) and 17 s (800 k-points) on 4 vCPUs (Intel Xeon).", "r²SCAN relaxation (8 atoms, 400 k-points, 5 steps): 5 s on 16 vCPUs (Intel Xeon).", "r²SCAN DFPT electron–phonon coupling with its ground state, Boltzmann resistivity and Eliashberg equations (8 atoms, 324 k-points, 12-point q-mesh, 6,144-point fine k- and q-mesh): 1.7 h on 60 vCPUs (Intel Xeon).", "Together these used 103 vCPU-hours."]}}